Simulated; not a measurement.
{"formula": "PtTe", "space_group": "R-3m", "property": "relaxed structure and ground state", "method": {"name": "PBEsol", "program": "dft", "in_general": "The crystal is relaxed with density functional theory in a plane-wave PAW code, using PBEsol, a GGA functional, with spin. DFT starts from a learned potential's guess (PET-MAD or PET-OMat) where that lies near the starting structure, and from the starting structure too where the guess goes far. A few collinear magnetic orders are tried wherever a moment survives, and the relaxation keeps the starting symmetry unless such an order lowers it. All this is at 0 K, for perfectly ordered crystals, without zero-point energy, spin–orbit coupling, a Hubbard U or long-range dispersion forces."}, "structure": {"cell": {"a": 3.964, "c": 19.828}, "sites": [["Pt", "6c", 0, 0, 0.1302], ["Te", "6c", 0, 0, 0.4015]], "relaxed_in": "PBEsol", "starting_structure": "a measured one from the Crystallography Open Database", "before_relaxation": {"space_group": "R-3m", "cell": {"a": 3.963, "c": 19.98}, "sites": [["Pt", "6c", 0, 0, 0.13], ["Te", "6c", 0, 0, 0.402]]}}, "values": {"volume_Å3_per_atom": 22.48, "density_g_per_cm3": 11.92, "formation_energy_eV_per_atom": -0.338, "band_gap_eV": 0.0, "magnetic_order": "none"}, "measured": ["Measured at an unlisted temperature: a = 3.963 Å and c = 19.980 Å (Zeitschrift für Kristallographie 193, 217, 1990; COD 8104022). The relaxed volume is 0.7% smaller. In the measured cell, the relaxed fractional coordinates put every atom within 0.01 Å of its measured place."], "notes_on_the_results": {"notes": ["Relaxed PtTe: space group R-3m, 4 atoms in the primitive cell, 22.48 Å³ per atom, 11.92 g/cm³", "Neighbours: Pt has 3 Te at 2.60 Å and 3 Pt at 2.71 Å. Te has 3 Pt at 2.60 Å.", "The strongest bonds, judged by their lengths, form layers, and the shortest contact between those is Te–Te at 3.54 Å.", "Formation energy: −0.338 eV per atom, from fcc Pt (space group Fm-3m) and trigonal Te (space group P3_121).", "Magnetism: no moments. No lower state came from starting with parallel spins.", "Band gap (PBEsol): none, so it is a metal. The density of states at the Fermi level, averaged over about 0.1 eV, is 0.47 per eV per atom."]}, "run_times": {"this_calculation": ["PBEsol single point, 4 runs (4 atoms): from 3 s (108 k-points, spin-polarised) to 6 s (392 k-points, spin-polarised, light settings) on 4 vCPUs (AMD EPYC), summing to 16 s.", "PBEsol relaxation (4 atoms, 500 k-points, 8 steps): 8 s on 4 vCPUs (AMD EPYC).", "PBEsol relaxation (4 atoms, 2,704 k-points, 6 steps): 9 s on 16 vCPUs (AMD EPYC).", "PBEsol single point with band energies (4 atoms, 500 k-points, bands at 266 k-points): 7 s on 4 vCPUs (AMD EPYC).", "Together these used 4.5 vCPU-minutes."]}}